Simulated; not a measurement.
{"formula": "HfNb2C2", "space_group": "Immm", "property": "plasma frequency and Fermi velocity", "method": {"name": "r²SCAN", "program": "The DFT code and BoltzTraP2 26.3.1", "known_error": "In our tests on 28 metals, its plasma frequencies missed the measured ones by 13% in the median and were mostly too high, most of all in the magnets Fe and FeSn, at 1.7 and 2.6 times the measured."}, "notes": ["BoltzTraP2 interpolated the bands from 1178 irreducible k-points. The sums over the Fermi surface are at 300 K, without spin–orbit coupling. The plasma frequency is Drude's, unscreened. All electrons are taken to have one mean free path λ, which isn't calculated. Correlations that make electrons heavier are left out."], "values": {"plasma_frequency_eV": 4.05, "rms_fermi_velocity_1e5_m_per_s": 5.66, "resistivity_times_mean_free_path_1e-16_ohm_m2": 17.8, "lowest_plasma_frequency_eV": 2.33, "highest_plasma_frequency_eV": 4.92, "resistivity_times_mean_free_path_along_best_axis_1e-16_ohm_m2": 13.5, "resistivity_times_mean_free_path_along_worst_axis_1e-16_ohm_m2": 43.1}, "structure": {"cell": {"a": 3.224, "b": 4.368, "c": 9.864}, "sites": [["Hf", "2a", 0, 0, 0], ["Nb", "4i", 0, 0, 0.3148], ["C", "4j", 0.5, 0, 0.1655]], "relaxed_in": "r²SCAN", "starting_structure": "a calculated one from the Alexandria database"}, "ground_state": {"method": "r²SCAN", "program": "dft", "energy_above_hull_meV_per_atom": 45, "magnetic_order": "none"}, "notes_on_the_results": {"notes": ["The plasma frequency is 4.92 eV along a, 4.43 along b and 2.33 along c, with a root mean square of 4.05.", "The resistivity times λ is 13.5 × 10⁻¹⁶ Ω m² along a, 14.1 along b and 43.1 along c, with a harmonic mean of 17.8."]}, "run_times": {"this_property": ["r²SCAN single point with band energies, 4 runs (5 atoms, 576 k-points): from 12 s (bands at 192 k-points) to 16 s (bands at 454 k-points) on 4 vCPUs, summing to 55 s.", "r²SCAN single point with band energies (5 atoms, 576 k-points, bands at 1,178 k-points): 7 s on 16 vCPUs (AMD EPYC).", "BoltzTraP2, band interpolation and Boltzmann transport, 3 runs (5 atoms, 3 bands): from 6 s (454 irreducible k-points) to 9 s (1,178 irreducible k-points) on 4 vCPUs (AMD EPYC), summing to 22 s.", "Together these used 7.0 vCPU-minutes."]}}